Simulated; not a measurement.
{"formula": "YInO3", "space_group": "P6_3cm", "property": "electronic permittivity and Born charges", "method": {"name": "HSE06 perturbation theory, with the ions held, on the structure from r²SCAN", "program": "dft", "known_error": "In our tests of HSE06 on 19 crystals without moments, the electronic permittivity was typically 2% from the measured one, and at worst 35% too low."}, "notes": ["The indices and the reflectance, at normal incidence, hold well below the gap and above the vibrations, and the polarisability is by Clausius and Mossotti's relation. A single permittivity is a mean over directions, and the single index and the reflectance follow from the mean electronic permittivity. The principal indices are listed lowest first, and the birefringence is their spread.", "Tensors have x along a and y in the plane of a and b, and a Born tensor is that of the atom at its site's listed position, with a row for each direction of the field. An element's sites are numbered in the structure's order.", "The structure's stability wasn't tested in HSE06.", "The remaining notes are on the crystal's structure and ground state.", "The gap in r²SCAN is typically 20 to 30% too narrow, by our tests."], "caution": "The crystal's structure or ground state is in some doubt; see the notes after the results.", "structure": {"cell": {"a": 6.288, "c": 12.27}, "sites": [["Y", "2a", 0, 0, 0], ["Y", "4b", "1/3", "2/3", 0.0357], ["In", "6c", 0.3334, 0, 0.2703], ["O", "2a", 0, 0, 0.3023], ["O", "4b", "1/3", "2/3", 0.2422], ["O", "6c", 0.3059, 0, 0.0991], ["O", "6c", 0.3623, 0, 0.4397]], "relaxed_in": "r²SCAN", "starting_structure": "a measured one from the Crystallography Open Database"}, "values": {"electronic_permittivity": 3.79, "refractive_index": 1.95, "principal_refractive_indices": [1.937, 1.937, 1.968], "birefringence": 0.03, "reflectance_below_the_gap": 0.103, "electronic_polarisability_Å3_per_formula_unit": 8.06, "electronic_permittivity_tensor": [[3.75, 0, 0], [0, 3.75, 0], [0, 0, 3.87]], "born_charges_e": [{"site": "Y1", "mean": 3.71, "tensor": [[3.83, 0, 0], [0, 3.83, 0], [0, 0, 3.47]]}, {"site": "Y2", "mean": 3.72, "tensor": [[3.89, 0.05, 0], [-0.05, 3.89, 0], [0, 0, 3.38]]}, {"site": "In", "mean": 3.11, "tensor": [[2.93, 0, -0.16], [0, 2.93, 0], [-0.03, 0, 3.48]]}, {"site": "O1", "mean": -2.2, "tensor": [[-2.27, 0, 0], [0, -2.27, 0], [0, 0, -2.07]]}, {"site": "O2", "mean": -2.18, "tensor": [[-2.28, -0.01, 0], [0.01, -2.28, 0], [0, 0, -1.98]]}, {"site": "O3", "mean": -2.34, "tensor": [[-2.33, 0, -0.22], [0, -2.29, 0], [-0.15, 0, -2.4]]}, {"site": "O4", "mean": -2.3, "tensor": [[-2.18, 0, -0.19], [0, -2.25, 0], [-0.12, 0, -2.48]]}]}, "ground_state": {"method": "r²SCAN", "program": "dft", "energy_above_hull_meV_per_atom": 4, "magnetic_order": "none"}, "notes_on_the_results": {"notes": ["The remaining notes are on the crystal's structure and ground state.", "Learned potentials relaxed some other structures of this formula and put them higher, and DFT didn't calculate them, so one may still be lower."]}, "run_times": {"this_property": ["HSE06 single point (30 atoms, 18 k-points): 44 s on 16 vCPUs (AMD EPYC).", "HSE06 DFPT permittivity and Born charges with their ground state (30 atoms, 18 k-points): 8.7 min on 16 vCPUs (Intel Xeon).", "Together these used 2.5 vCPU-hours."]}}